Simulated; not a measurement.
{"formula": "Sb2O3", "space_group": "Pccn", "property": "point defect", "of": {"defect": "F on O's site", "site": ["O", "4c", 0.25, 0.25, 0.0247]}, "method": {"name": "HSE06 supercell at one k-point, with the atoms held where r²SCAN left them after a search in PBEsol, and corrected for its size", "program": "VASP 6.6.1, with our DFT code for the band gap and the permittivities, and pydefect 0.10.1 for the correction"}, "notes": ["VASP then ran HSE06 on four of the defect's structures and on the perfect cell, with the atoms held. Those are the states that were stable in r²SCAN or might become so, and the hybrid hasn't tested any other charge. The valence-band top is the perfect cell's highest level, moved by r²SCAN's step from its k-point to the true top, and the gap of 3.2 eV is HSE06's by our DFT code. These values leave out spin–orbit coupling, which hardly changes the ground state's gap.", "The remaining notes are on the crystal's structure and ground state.", "The gap in r²SCAN is typically 20 to 30% too narrow, by our tests."], "caution": "Some of these results are doubtful; see the notes after them.", "structure": {"cell": {"a": 5.029, "b": 12.519, "c": 5.438}, "sites": [["Sb", "8e", 0.0465, 0.1274, 0.1786], ["O", "4c", 0.25, 0.25, 0.0247], ["O", "8e", 0.152, 0.0592, 0.8567]], "relaxed_in": "r²SCAN", "starting_structure": "a measured one from the Crystallography Open Database"}, "values": {"host_band_gap_eV": 3.19, "stable_charges": [1, -1], "transition_levels": [{"charges": "+1/-1", "above_valence_band_eV": 2.58, "below_conduction_band_eV": 0.62}]}, "ground_state": {"method": "r²SCAN", "program": "our DFT code", "energy_above_hull_meV_per_atom": 0, "magnetic_order": "none"}, "notes_on_the_results": {"notes": ["Charges from +1 to −1 were calculated, in a supercell of 80 atoms whose images lie 10.9 Å apart. There, at one mean-value k-point, away from Γ, VASP relaxed twelve defect structures with PBEsol, and then, with r²SCAN, the best at each charge that the defect held. A relaxation stops, often at its first step in the second functional, once it is predicted to gain under 4 meV more in the first or 8 meV in the second, and that gain is counted. One that runs out of steps may have up to 50 meV left. The size correction (after Kumagai and Oba) uses a static permittivity taken as 13 to over 200 by axis. In our DFT code's perturbation theory with r²SCAN a polar vibration is too near zero in frequency to fix the permittivity, and that vibration is taken as real and very soft. Of two sites it is on the one that is lowest at a charge of +1, by 0.33 eV in PBEsol. Its other charges were started only there, and on another site its levels may differ.", "As the Fermi level rises through the gap, the defect's charge goes from +1 to −1. (+1/−1) lies 2.58 eV above the valence-band top and 0.62 eV below the conduction-band bottom. It takes more than one electron at once (negative U), and there the charge 0 lies 0.61 eV higher by a hydrogen-like estimate.", "Counting from the valence-band top, the study from r²SCAN's energies, in the same gap, has (+1/−1) at 2.53 eV.", "At a charge of +1, it has 3 Sb at 2.26 to 2.75 Å and 4 O at 2.63 to 2.74 Å, where O had 3 Sb at 2.03 to 2.64 Å and 4 O at 2.60 to 2.72 Å. At a charge of −1, it has 3 Sb at 2.23 to 2.68 Å, where O had 2 Sb at 2.03 Å (of which 1 Sb is now 3.23 Å away), and lies 2.4 Å off the site.", "At a charge of −1 it has moved so far that it is really an interstitial beside a vacancy. Only the nearest neighbours are listed, so longer bonds may be left out.", "HSE06 often makes so wide a gap too narrow, by a few tenths of an eV or, in the widest, by over 2 eV, so levels may lie further from one edge or both than is given, and one just inside the true gap may be missed.", "Another form of this crystal is 2 meV per atom lower, so this one may be unstable to a distortion that this supercell can't hold."], "on_the_method": {"known_error": "Twenty donors' levels were 0.13 eV from measured ones on average, but the eight deeper than 0.1 eV were 0.3 off and the worst 1.2."}}, "run_times": {"this_property": ["Our DFT code, r²SCAN single point, 2 runs (20 atoms): 15 s (36 k-points) and 28 s (120 k-points) on 4 vCPUs (AMD EPYC).", "Our DFT code, HSE06 single point (20 atoms, 36 k-points): 77 s on 16 vCPUs (AMD EPYC).", "Our DFT code, r²SCAN single point with band energies (20 atoms, 64 k-points, bands at 4 k-points): 23 s on 4 vCPUs (AMD EPYC).", "Our DFT code, r²SCAN DFPT Γ-point phonons, permittivity and Born charges with their ground state (20 atoms, 48 k-points, further k-points of its own for the field's response): 67 s on 16 vCPUs (AMD EPYC).", "Our DFT code, r²SCAN DFPT Γ-point phonons with their ground state (20 atoms, 160 k-points): 1.9 min on 16 vCPUs (AMD EPYC).", "pydefect, finite-size charge corrections, 17 runs: 2 to 4 s each on 4 vCPUs, summing to 55 s.", "Its runs, timed or not, include those on the perfect crystal, and the semilocal search for the defect's structures."]}}